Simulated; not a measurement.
{"material": "R-3m Bi(01-12) on Pm-3m Ti₃AlN(100)", "family": "joints between two conductors", "design": {"substrate": "Ti3AlN", "film": "Bi", "fit": 1}, "method": "One abrupt interface between two stoichiometric slabs in vacuum, at 0 K, with the film strained to the substrate. Indices are on the axes of each space group's standard setting. Each crystal was relaxed beforehand in r²SCAN+rVV10 in VASP. The learned potential PET-MAD ranked its faces and endings, and with D3 chose the arrangement, and but for magnetic metals and some other magnets set the film's thinning and inner displacements and each slab's far face, which DFT holds as they are. r²SCAN+rVV10 in our DFT code (PAW, 480 eV, dipole correction) relaxed up to 6 Å on each side of the interface, and the same atoms of each slab alone, for up to three pairs of endings. The values are those of the pair with the highest work of separation less the cost of its two cuts, which is the potential's less what the bare slabs gain in DFT.", "check_against_measurements": {"summary": "The works were compared with published values for 30 pairs. The 6 pairs of solid elements, whose values rest on estimated surface energies, were 0.27 J/m² off (root mean square), but the 24 of a metal on a carbide, nitride or boride, mostly measured as liquid drops and then raised by 28% (the median by which the solid metals' calculated surface energies exceed their liquids' measured surface tensions), were 1.3 J/m² too high on average, and their differences hardly beat predicting none (1.15 against 1.26 J/m²). The work functions of 41 faces, nearly all of elements, were 0.31 eV off, and 0.11 eV too low on average. Works between other compounds, and the distance, are unchecked. About a fifth of the library was added after this comparison: most of its magnets, ordered alloys and semimetals, every crystal of over 24 atoms, and those with Pr, Nd or a noble gas.", "properties": {"work of separation": {"bar": "missed, with an error in a change of 1.18 J/m², against a bar of 0.45 and 1.44 for predicting no change", "least_change_taken_as_resolved": "1.45 J/m²"}, "contact potential": {"bar": "missed, with an error in a change of 0.41 eV, against a bar of 0.30 and 0.82 for predicting no change", "least_change_taken_as_resolved": "0.45 eV"}}}, "warnings": ["So thin a slab of Bi(01-12) tends to pair its four planes into two bilayers, and then lacks the bulk's interior.", "Nothing tests how far the two crystals would react in time, or whether this interface could be grown. Other faces, endings or oxygen contents can give very different values."], "caution": "Some of these results are doubtful; see the notes after them.", "substrate": {"formula": "Ti3AlN", "space_group": "Pm-3m", "lattice_lengths_A": [4.11, 4.11, 4.11], "face": "(100)", "cells_in_the_ending": 1, "outer_planes_before_relaxing": "TiAl, Ti₂N at 2.1 Å", "on_the_relaxed_bare_face": "each element's outermost atom lies at a depth of 0.0 Å for Ti, 0.0 Å for Al and 2.0 Å for N", "bare_work_function_eV": 4.14}, "film": {"formula": "Bi", "space_group": "R-3m", "lattice_lengths_A": [4.524, 4.524, 12.052], "face": "(01-12)", "cells_in_the_ending": 1, "outer_planes_before_relaxing": "Bi₂, Bi₂ at 3.4 Å", "note": "The lattice lengths are the unstrained crystal's, and the bare levels the strained film's.", "bare_work_function_eV": 4.02}, "fit": "4 cells of Bi(01-12) on 5 of Ti₃AlN(100), with [01-1-1] along [012], in 84.4 Å² and 107 atoms; the film is strained by +1.6% and −4.1% in the plane and +1.0% along its normal", "values": {"work_of_separation_J_per_m2": 1.7, "shortest_distance_across_A": 2.93, "contact_potential_eV": -0.13}, "standard_errors": {"contact_potential_eV": 0.12}, "definitions": {"work_of_separation_J_per_m2": "The energy to part the interface into two relaxed slabs, with the film still strained.", "shortest_distance_across_A": "The shortest distance between an atom of the substrate and one of the film.", "contact_potential_eV": "The film's work function less the substrate's, on the bare faces that join.", "standard_errors": "Rough allowances for tied endings, a field in a slab, charge in r²SCAN's bands or a semimetal's gap on the k-mesh. They aren't statistical, and leave out the method's own error."}, "search": ["the learned potential PET-MAD, with D3's dispersion, relaxed 32 placings of 2 pairs of endings, and has a work of separation of 1.70 J/m² for this one", "Ti₃AlN ends, before relaxing and in one cell of its face, in TiAl, Ti₂N at 2.1 Å", "Bi ends, before relaxing and in one cell of its face, in Bi₂, Bi₂ at 3.4 Å"], "other_endings": ["in the same DFT with Ti₃AlN ending in Ti₂N, TiAl at 2.1 Å, which ranks 0.28 J/m² behind: contact potential +0.23 eV and work of separation 1.42 J/m², with a bare work function of 3.78 eV for Ti₃AlN and Bi–Ti nearest across (its joined cell's furthest atom, of Bi, moved 1.42 Å; less sure, for a rearranged joined cell)"], "bonding": "shortest distance across 2.93 Å (Bi–Ti, the film's atom first); contacts within 1.17 times their covalent radii and 0.7 Å of both atoms' shortest: Bi–Ti 18.9 per nm² at 2.93–3.33 Å, Bi–Al 9.5 per nm² at 2.95–3.10 Å", "structure": {"cell_A": [[4.11, 8.219, 0.0], [-8.219, 4.11, 0.0], [0.0, 0.0, 35.84]], "symbols": "Ti Ti N Ti Al Ti Ti N Ti Al Ti Ti N Ti Al Ti Ti N Ti Al Ti Ti N Ti Al Ti Ti N Ti Al Ti Ti N Ti Al Ti Ti N Ti Al Ti Ti N Ti Al Ti Ti N Ti Al Ti Ti N Ti Al Ti Ti N Ti Al Ti Ti N Ti Al Ti Ti N Ti Al Ti Ti N Ti Al Bi Bi Bi Bi Bi Bi Bi Bi Bi Bi Bi Bi Bi Bi Bi Bi Bi Bi Bi Bi Bi Bi Bi Bi Bi Bi Bi Bi Bi Bi Bi Bi", "substrate_atoms": 75, "positions_from_the_learned_potential_A": [[-4.11, 6.17, 7.0], [-2.06, 4.11, 7.0], [-2.06, 6.16, 6.67], [-2.06, 6.17, 8.87], [-4.11, 4.11, 8.86], [-4.11, 6.16, 10.92], [-2.06, 4.11, 10.92], [-2.06, 6.17, 10.92], [-2.05, 6.17, 12.95], [-4.12, 4.11, 12.95], [-4.11, 6.16, 14.99], [-2.04, 4.12, 14.96], [-2.05, 6.17, 15.0], [-2.02, 6.16, 17.08], [-4.09, 4.15, 16.89], [-4.11, 10.28, 7.0], [-2.06, 8.22, 7.0], [-2.06, 10.27, 6.67], [-2.06, 10.28, 8.87], [-4.11, 8.22, 8.86], [-4.11, 10.27, 10.92], [-2.06, 8.22, 10.92], [-2.06, 10.27, 10.92], [-2.06, 10.28, 12.97], [-4.1, 8.22, 12.95], [-4.11, 10.23, 15.01], [-2.02, 8.22, 15.0], [-2.06, 10.27, 15.07], [-2.06, 10.27, 17.21], [-4.11, 8.17, 16.88], [-0.0, 2.06, 7.0], [-6.17, 4.11, 7.0], [-6.17, 6.16, 6.67], [-6.17, 6.17, 8.87], [-0.0, 0.0, 8.86], [-0.0, 2.05, 10.92], [-6.17, 4.11, 10.92], [-6.17, 6.17, 10.92], [-6.17, 6.15, 12.95], [-4.11, 12.32, 12.95], [-0.02, 2.06, 14.97], [-6.21, 4.1, 15.02], [-6.17, 6.15, 15.0], [-6.19, 6.14, 17.08], [4.06, 8.22, 16.91], [-0.0, 6.17, 7.0], [2.05, 4.11, 7.0], [2.05, 6.16, 6.67], [2.05, 6.17, 8.87], [-0.0, 4.11, 8.86], [-0.0, 6.16, 10.92], [2.05, 4.11, 10.92], [2.05, 6.17, 10.92], [2.06, 6.16, 12.95], [0.0, 4.11, 12.93], [0.01, 6.14, 14.96], [2.04, 4.09, 14.96], [2.06, 6.15, 15.0], [2.09, 6.13, 17.08], [0.0, 4.11, 16.89], [-4.11, 2.06, 7.0], [2.05, 8.22, 7.0], [-2.06, 2.05, 6.67], [-2.06, 2.06, 8.87], [-0.0, 8.22, 8.86], [-0.0, 10.27, 10.92], [2.05, 8.22, 10.92], [-2.06, 2.06, 10.92], [-2.06, 2.05, 12.95], [0.0, 8.23, 12.95], [-4.12, 2.09, 15.01], [2.06, 8.22, 15.0], [-2.06, 2.06, 15.0], [-2.08, 2.1, 17.08], [0.05, 8.21, 16.88], [-4.09, 11.81, 29.17], [-3.2, 8.45, 28.98], [-3.09, 8.64, 25.94], [-4.24, 11.49, 26.06], [-0.0, 9.72, 22.74], [-3.15, 8.33, 22.69], [-2.6, 8.08, 19.41], [-4.31, 10.83, 19.46], [-6.14, 7.7, 29.17], [-5.25, 4.34, 28.98], [-5.15, 4.53, 25.94], [-6.29, 7.38, 26.06], [-2.11, 5.5, 22.82], [-5.38, 4.3, 22.64], [-5.68, 4.29, 19.38], [-5.93, 7.93, 19.37], [0.02, 9.76, 29.17], [0.91, 6.4, 28.98], [1.02, 6.58, 25.94], [-0.13, 9.43, 26.06], [-4.18, 11.66, 22.87], [0.8, 6.34, 22.62], [0.28, 6.42, 19.37], [0.16, 9.74, 19.42], [-2.04, 5.65, 29.17], [-1.15, 2.29, 28.98], [-1.04, 2.47, 25.94], [-2.18, 5.32, 26.06], [-6.16, 7.65, 22.72], [-1.1, 2.16, 22.64], [-0.34, 1.87, 19.4], [-2.34, 4.44, 19.44]], "relaxed_positions_A": [[-4.11, 6.17, 7.0], [-2.06, 4.11, 7.0], [-2.06, 6.16, 6.67], [-2.06, 6.17, 8.87], [-4.11, 4.11, 8.86], [-4.11, 6.16, 10.92], [-2.06, 4.11, 10.92], [-2.06, 6.17, 10.92], [-2.08, 6.19, 12.96], [-4.11, 4.11, 12.98], [-4.11, 6.17, 15.05], [-2.04, 4.13, 14.98], [-2.05, 6.18, 15.03], [-2.01, 6.21, 17.1], [-4.09, 4.16, 16.98], [-4.11, 10.28, 7.0], [-2.06, 8.22, 7.0], [-2.06, 10.27, 6.67], [-2.06, 10.28, 8.87], [-4.11, 8.22, 8.86], [-4.11, 10.27, 10.92], [-2.06, 8.22, 10.92], [-2.06, 10.27, 10.92], [-2.06, 10.27, 12.99], [-4.11, 8.22, 12.98], [-4.1, 10.23, 15.06], [-2.01, 8.23, 15.07], [-2.06, 10.28, 15.09], [-2.08, 10.3, 17.22], [-4.13, 8.18, 16.98], [-0.0, 2.06, 7.0], [-6.17, 4.11, 7.0], [-6.17, 6.16, 6.67], [-6.17, 6.17, 8.87], [-0.0, 0.0, 8.86], [-0.0, 2.05, 10.92], [-6.17, 4.11, 10.92], [-6.17, 6.17, 10.92], [-6.14, 6.14, 12.96], [-4.11, 12.33, 12.98], [-0.02, 2.08, 14.98], [-6.21, 4.1, 15.06], [-6.17, 6.15, 15.01], [-6.21, 6.13, 17.08], [4.06, 8.24, 16.99], [-0.0, 6.17, 7.0], [2.05, 4.11, 7.0], [2.05, 6.16, 6.67], [2.05, 6.17, 8.87], [-0.0, 4.11, 8.86], [-0.0, 6.16, 10.92], [2.05, 4.11, 10.92], [2.05, 6.17, 10.92], [2.08, 6.19, 12.96], [-0.0, 4.11, 12.96], [0.02, 6.15, 14.98], [2.04, 4.1, 14.96], [2.07, 6.17, 15.02], [2.12, 6.13, 17.09], [0.01, 4.12, 16.95], [-4.11, 2.06, 7.0], [2.05, 8.22, 7.0], [-2.06, 2.05, 6.67], [-2.06, 2.06, 8.87], [-0.0, 8.22, 8.86], [-0.0, 10.27, 10.92], [2.05, 8.22, 10.92], [-2.06, 2.06, 10.92], [-2.08, 2.03, 12.96], [-0.01, 8.23, 12.98], [-4.12, 2.11, 15.06], [2.05, 8.23, 15.05], [-2.07, 2.06, 15.03], [-2.09, 2.12, 17.1], [0.05, 8.22, 16.98], [-4.11, 11.76, 29.26], [-3.22, 8.4, 29.07], [-3.11, 8.59, 26.03], [-4.26, 11.44, 26.15], [-0.03, 9.59, 22.96], [-3.22, 8.27, 22.81], [-2.57, 8.12, 19.49], [-4.28, 10.83, 19.51], [-6.16, 7.65, 29.26], [-5.27, 4.29, 29.07], [-5.17, 4.48, 26.03], [-6.31, 7.33, 26.15], [-2.12, 5.44, 22.95], [-5.36, 4.2, 22.81], [-5.66, 4.3, 19.48], [-5.98, 7.93, 19.4], [0.0, 9.7, 29.26], [0.89, 6.35, 29.07], [1.0, 6.53, 26.03], [-0.15, 9.38, 26.15], [-4.17, 11.61, 23.0], [0.82, 6.26, 22.79], [0.3, 6.4, 19.4], [0.15, 9.79, 19.5], [-2.05, 5.6, 29.26], [-1.16, 2.24, 29.07], [-1.06, 2.42, 26.03], [-2.2, 5.27, 26.15], [-6.19, 7.54, 22.94], [-1.15, 2.11, 22.77], [-0.33, 1.9, 19.43], [-2.29, 4.46, 19.46]], "largest_force_eV_per_A": 0.078}, "notes_on_the_results": {"warnings": ["Bi has few states at its Fermi level, which its faces, strain or doping can therefore move, and it's calculated without spin–orbit coupling. On this k-mesh its slab shows a gap of 0.23 eV, within which that level is unsure, and the standard errors allow half of it."]}, "run_times": ["structure search with the learned potential PET-MAD and D3 (107 atoms): 165 s on 16 vCPUs (AMD EPYC).", "r²SCAN+rVV10 relaxation of a slab in our DFT code, 5 runs (32 to 107 atoms): 43 to 202 s each on 16 vCPUs (AMD EPYC, Intel Xeon).", "r²SCAN+rVV10 single point of a slab in our DFT code, 2 runs (107 atoms): 186 to 243 s each on 60 vCPUs (AMD EPYC, Intel Xeon).", "r²SCAN+rVV10 single point of a slab in our DFT code, 3 runs (32 to 75 atoms): 151 to 164 s each on 16 vCPUs (AMD EPYC, Intel Xeon)."]}